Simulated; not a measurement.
{"formula": "KLiPu2O4", "space_group": "Cmcm", "property": "magnetic ground state among collinear orders", "method": {"name": "r²SCAN", "program": "dft", "known_error": "On compounds of Ce, Yb and the actinides in our tests, it told rightly whether a magnet has a net moment or is an antiferromagnet in 29 of 41, and gave moments to 30 of 43 that have no magnetic order."}, "notes": ["The moments are spins alone, and a site's is that within a sphere whose radius is about 0.4 of its atom's shortest bond.", "A label such as O2 counts that element's sites, in the structure's order.", "The values with spin–orbit coupling rest on a further run, with no atom moved and the spins started along c. All the others leave it out. A small change in an actinide's spin doesn't show that the coupling matters little.", "A partly filled 5f shell has several states in r²SCAN, and a calculation can end in one that is up to 0.1 eV per atom above the lowest, with another gap and another ranking of the magnetic orders.", "The moments on plutonium are the spins alone, without the orbital moment, which opposes the spin and is usually as large or larger. The real moments on plutonium, and their order, may be quite different, or they may vanish. With five 5f electrons plutonium's real moment is about 1 μB at most, and with six it is zero, so a larger spin here doesn't mean a larger real moment.", "The fillings of the 5f orbitals in these states weren't compared, so some of the difference between them may not be a coupling of the spins.", "r²SCAN puts the filled 5f levels of plutonium too high and the empty ones too low, so the real gap may be much wider than r²SCAN's, as it was by 1.5 to 2 eV in our tests of three dioxides.", "The ground state's two gaps alone don't show whether spin–orbit coupling has inverted the bands.", "With spin–orbit coupling a gap in r²SCAN is usually too narrow, unless the bands are inverted, so it needn't be nearer the real one than the gap without."], "caution": "Some of these results are doubtful; see the notes after them.", "structure": {"cell": {"a": 3.561, "b": 11.895, "c": 11.747}, "sites": [["K", "4c", 0, 0.1007, 0.25], ["Li", "4c", 0, 0.8231, 0.25], ["Pu", "8f", 0, 0.3706, 0.056], ["O", "4a", 0, 0, 0], ["O", "4c", 0, 0.4067, 0.25], ["O", "8f", 0, 0.2476, 0.604]], "relaxed_in": "r²SCAN", "starting_structure": "a calculated one from the Alexandria database"}, "values": {"magnetic_order": "antiferromagnetic", "kind_of_order_is_decided_in_this_method": true, "net_moment_μB_per_formula_unit": 0.0, "site_moments_μB": {"Pu": [4.29, -4.29], "O2": [0.04, -0.04]}, "with_spin_orbit": {"sizes_of_spin_moments_μB": {"Pu": 4.13}}, "without_it_on_the_same_k_points": {"sizes_of_spin_moments_μB": {"Pu": 4.29}}, "list_of_orders": [{"order": "the ground state's order (spins opposed in all of the Pu–Pu pairs at 3.36 Å, half at 3.59 Å, none at 4.51 Å and all at 4.92 Å)", "energy_meV_per_magnetic_atom": -26}, {"order": "spins opposed in none of the Pu–Pu pairs at 3.36 Å, 3/4 at 3.59 Å, none at 4.51 Å and all at 4.92 Å", "energy_meV_per_magnetic_atom": -17.3}, {"order": "spins opposed in all of the Pu–Pu pairs at 3.36 Å, none at 3.59 Å, none at 4.51 Å and all at 4.92 Å", "energy_meV_per_magnetic_atom": -15.9}, {"order": "spins opposed in none of the Pu–Pu pairs at 3.36 Å, 3/4 at 3.59 Å, all at 4.51 Å and all at 4.92 Å", "energy_meV_per_magnetic_atom": -15.9}, {"order": "parallel spins", "energy_meV_per_magnetic_atom": 0}]}, "ground_state": {"method": "r²SCAN", "program": "dft", "energy_above_hull_meV_per_atom": 13}, "notes_on_the_results": {"notes": ["By their coarse meshes of k-points, the list's energies can be several meV off.", "Spins are opposed in all of the Pu–Pu pairs at 3.35 Å and in none at 3.56 Å. The spins form alternating (010) layers, 2.9 to 3.1 Å apart. The pairs that O bridges at over 140° are Pu–O–Pu at 4.56 Å (159°), all parallel; and Pu–O–Pu at 4.89 Å (180°), all opposed.", "This is the lowest state found from 13 collinear starts. The list's distances and energies, per Pu, are from rougher runs with fewer k-points, on the structure relaxed from parallel spins. With the two compared states relaxed and with the full k-points, this state lies 40 meV per Pu below parallel spins. The list leaves out further states, from −14.7 up. In the list, the state at 0 is a metal."]}}